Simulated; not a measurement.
{"formula": "Sc4Co3Ni", "space_group": "P4/mmm", "property": "magnetocrystalline anisotropy and orbital moments", "method": {"name": "r²SCAN with spin–orbit coupling, in the projected form, by second variation, summed by tetrahedra", "program": "dft", "known_error": "On 20 ferromagnetic metals in our tests, given their measured structures and orders, it had the measured easy direction for 16 and the anisotropy constant within a factor of two for 10, but another order can reverse its sign. r²SCAN has no unique form for spins that can tilt. On 60 random magnets with small cells, in the DFT code but with smearing, older PAW data and coarser k-meshes, the spin–orbit part in its multicollinear form, which we trust less, differed from the projected form's by a median of 21%, and had the other sign for 6. In the projected form, second variation came within 10% of self-consistent runs for 56 of the 58 of those that had both."}, "notes": ["The anisotropy is for 0 K, and includes the dipolar energy. We haven't tested the orbital moments against measurements.", "An element's sites are numbered as they come in the structure.", "The remaining notes are on the crystal's structure and ground state.", "r²SCAN can give a metal moments that are too large, or that the real one lacks, and can choose the wrong order."], "structure": {"cell": {"a": 4.453, "c": 6.304}, "sites": [["Sc", "4i", 0, 0.5, 0.2468], ["Co", "1a", 0, 0, 0], ["Co", "1b", 0, 0, 0.5], ["Co", "1c", 0.5, 0.5, 0], ["Ni", "1d", 0.5, 0.5, 0.5]], "relaxed_in": "r²SCAN", "starting_structure": "a calculated one from the Alexandria database"}, "values": {"anisotropy_constant_MJ_per_m3": -0.01, "anisotropy_energy_meV_per_magnetic_atom": -0.0027, "easy_plane_at_right_angles_to": "c", "direction_is_clear_of_the_k_point_error": true, "spin_magnetisation_T": 0.13, "orbital_moments_μB": {"spins along c": {"Sc": -0.008, "Co1": 0.042, "Co2": 0.047, "Co3": 0.04, "Ni": 0.029}, "spins along a": {"Sc": -0.008, "Co1": 0.042, "Co2": 0.045, "Co3": 0.044, "Ni": 0.032}}}, "ground_state": {"method": "r²SCAN", "program": "dft", "energy_above_hull_meV_per_atom": 0, "magnetic_order": "ferromagnetic"}, "notes_on_the_results": {"notes": ["Spin–orbit coupling is added to the collinear state by second variation. In r²SCAN the spin moments within atomic spheres are Sc −0.31, Co1 1.23, Co2 1.31, Co3 1.25, Ni 0.50 μB. The magnetic atoms are taken to be those of Co1, Co2 and Co3.", "The spins lie in the plane at right angles to c. Along c they cost 0.0027 meV per magnetic atom more, so K = −0.0102 MJ/m³, to within about 0.0049 from the k-points and how they are summed.", "In meV per magnetic atom, the energy along a less that along c is made of −0.0031 from spin–orbit coupling in second variation with smearing, +0.0005 from removing the smearing and −0.0001 from the dipolar fields between the atoms (without a sample's shape). Half the change in each element's spin–orbit energy is Sc −0.0002, Co −0.0045, Ni +0.0016. That splits what two elements cause together equally between them, and would add up to the first part if second order were exact.", "Orbital moments are means over a site's atoms, projected on orthogonalised (Löwdin) atomic orbitals, in second variation, and positive where parallel to the atom's spin.", "The anisotropy field 2|K|/M would be 0.197 T, but no field, magnetic hardness or energy product is given as a value where μ₀M is under 0.2 T.", "The dipolar part is summed over the spin density of the run without spin–orbit coupling. It leaves out each atom's field on itself, taking an atom to be all the points that lie nearest to it. With touching spheres as the atoms, it would be −0.0002 meV per magnetic atom, in place of −0.0001.", "In its projected form, r²SCAN sees the spin density only along the direction that is being tested, so a tilt of the spins away from that direction has no exchange field.", "The finest k-mesh has 3,456 points. The directions' energies are summed on it by tetrahedra, which have no smearing but converge more slowly with the k-mesh. The density, the spin and orbital moments and the elements' shares have a Gaussian smearing of 0.1 eV. The PAW data and the cutoff, of 561 eV, are the defaults of the DFT code."]}, "run_times": {"this_property": ["r²SCAN single point (8 atoms, 432 k-points, spin-polarised): 56 s on 4 vCPUs (Intel Xeon).", "NumPy and SciPy, dipolar sum over the spin density: 8 s on 4 vCPUs (Intel Xeon).", "r²SCAN single point with force-theorem magnetic anisotropy, continued from the converged state (8 atoms, 432 k-points, 3,456-point k-mesh for the non-self-consistent bands, spin-polarised): 6.6 min on 4 vCPUs (Intel Xeon).", "Together these used 31 vCPU-minutes."]}}